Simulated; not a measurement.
{"material": "amorphous SiO₂/largely crystalline HfO₂ with an oxide layer of 50% Tb and 50% Tm", "family": "dipole layers between amorphous silica and largely crystalline hafnia", "design": {"dopant": "Tb", "codopant": "Tm", "share": 50}, "added_cations_1e14_per_cm2": {"Tb": 3.63, "Tm": 3.63}, "method": "Learned potentials made this structure. NEP89 quenched the two films, and PET-MAD relaxed them, and then, with every mass set to 25 u, melted the middle of the stack at 5000 K, held it at 3200 K for 4.5 ps, cooled it to 1400 K in 9 ps and then to 100 K, and relaxed it. r²SCAN in our DFT code at 500 eV (PAW, Γ point, dipole correction) then relaxed it for up to 12 steps, towards 0.12 eV/Å. Atoms tagged 0 stayed where the potentials put them, and those tagged 2 moved as one body. The undoped stacks' and crystalline oxides' values were calculated beforehand in our DFT code, with the same PAW files. A threshold shift is the vacuum step of a blank, which is the same stack with a layer of HfO₂, less this stack's. The learned potential is poor for open 4f shells, so it melted Y in place of Tb, and only the DFT relaxation tells the two apart. There Tb is trivalent, with its 4f electrons held in the core, so their levels are left out of the gap. The learned potential is poor for open 4f shells, so it melted Lu in place of Tm, and only the DFT relaxation tells the two apart. There Tm is trivalent, with its 4f electrons held in the core, so their levels are left out of the gap.", "check_against_measurements": "This method missed its check: for six elements, differences between mean shifts were 0.32 V off, where 0.25 was allowed and predicting no change gives 0.44. That supports a large change's direction, and not its size. The other quantities are unchecked. No measured shift was compared for Tb. No measured shift was compared for Tm.", "limits": "There is no silicon channel, gate metal or fixed charge, and the layer was put at the interface by hand. The potentials have no explicit long-range electrostatics. PET-MAD's energies favour large dipoles more than r²SCAN's do, so it probably exaggerates differences between layers. The slab's free faces can set its gap. The melt's height is fixed by an assumed volume for each oxide, which the added thickness mostly repeats.", "note": "This is one small glass. Its step scatters from glass to glass by 0.6 to 1.2 V, depending on the layer, so only the mean of many is a prediction. A state's shares are as our DFT code divides it among the atoms, and another division would give other shares.", "caution": "Some of these results are doubtful; see the notes after them.", "zero_of_the_shifts": "The blank only adds HfO₂ to HfO₂, which should shift nothing, yet its vacuum step lies 0.26 ± 0.05 V from that of the stack with no layer, for an unknown cause. So the zero of these shifts is unsure by about that much, and those from the blank were mostly more negative than the measured ones.", "threshold_shift_of_all_cells_V": {"mean": -0.295, "standard_error": 0.077, "cells": 128, "mean_from_the_stack_with_no_layer": -0.03}, "r2SCAN": {"vacuum_step_hafnia_less_silica_eV": -0.422, "slab_gap_eV": 3.702, "highest_filled_state_shares": {"O": 0.96, "Si": 0.0, "Hf": 0.04, "Tm": 0.0, "Tb": 0.0}, "lowest_empty_state_shares": {"O": 0.49, "Si": 0.01, "Hf": 0.42, "Tm": 0.02, "Tb": 0.05}, "threshold_shift_V": -1.006, "largest_force_left_eV_per_angstrom": 0.119, "dopants": {"Tb": {"effective_coordination_number": 5.86, "oxygen_bond_angstrom": 2.335, "share_of_its_oxygens_on_Si": 0.48, "share_of_its_oxygens_on_Hf": 0.7}, "Tm": {"effective_coordination_number": 4.99, "oxygen_bond_angstrom": 2.204, "share_of_its_oxygens_on_Si": 0.47, "share_of_its_oxygens_on_Hf": 0.58}}, "Si_O_Si_bridges": 40, "oxygens_on_one_Si": 16, "O_O_bonds": 0}, "structure_from_the_learned_potentials": {"cell_angstrom": [10.5, 10.5, 29.0], "elements": "O Si Si Si O O O Si O O O Si Si O Si O Si Si Si O Si O O Si O O O Si Si O O O O O Si O O Si O O Si O O O O Si O O Si O O O O Si O Si O O O Si Si O O Si O O O O O O O O O O O O O O O Hf O O O Hf O O O Hf O O Hf O Hf O O O O Hf O O O Hf O O Hf O O Hf Hf Hf O O O Hf O Hf O O O O O Hf Hf Hf Hf O O O Hf Hf O O Hf O O O Hf Hf Hf O Hf O O O Tm Tm O O O Tb O O Tm Tm O Tb O Tb O O O O O Tb", "tags": "00111100000110111001000110100110001110100111110011010100111110001101111012212111111212121221211121122221122121122121221212122111122212221121222111111111111111111111", "positions_angstrom": [[3.377, 3.662, 5.768], [4.443, 4.417, 6.752], [7.2, 6.621, 8.899], [3.247, 1.017, 13.419], [7.919, 7.426, 13.06], [1.828, 6.333, 11.843], [4.053, 10.207, 8.217], [3.452, 9.07, 7.214], [10.32, 10.194, 5.582], [0.429, 7.787, 6.865], [9.6, 4.135, 7.08], [4.175, 9.078, 11.807], [5.02, 0.254, 9.345], [0.727, 4.237, 5.124], [1.906, 2.921, 16.64], [4.327, 1.654, 9.719], [1.345, 7.798, 11.282], [1.226, 7.245, 8.213], [0.24, 4.218, 8.198], [0.113, 5.884, 13.797], [5.361, 7.169, 6.696], [0.87, 9.965, 8.036], [9.397, 2.346, 5.091], [7.008, 6.197, 13.653], [0.752, 1.35, 9.891], [4.699, 8.564, 6.31], [8.347, 2.079, 10.015], [9.644, 3.925, 5.493], [10.428, 0.563, 8.712], [2.665, 8.741, 11.35], [9.14, 10.296, 9.269], [4.219, 6.012, 6.629], [7.773, 5.666, 7.724], [6.551, 6.678, 5.704], [1.387, 2.27, 11.093], [5.093, 3.747, 10.849], [10.006, 4.029, 9.606], [0.819, 9.331, 6.536], [3.213, 3.807, 16.114], [2.749, 7.837, 8.052], [1.814, 3.294, 5.971], [8.061, 7.662, 9.708], [4.175, 10.373, 12.752], [5.171, 7.946, 12.322], [2.439, 0.381, 14.639], [1.676, 5.655, 13.315], [6.019, 4.172, 6.359], [0.948, 5.666, 8.31], [7.881, 0.53, 9.971], [6.58, 0.472, 8.983], [9.992, 1.498, 7.458], [0.224, 8.329, 12.358], [1.41, 1.772, 5.56], [3.973, 3.222, 9.737], [2.364, 9.515, 6.086], [7.235, 5.285, 6.214], [2.448, 3.316, 10.371], [1.904, 4.059, 13.349], [0.82, 7.725, 9.748], [9.151, 3.251, 10.713], [6.407, 4.625, 11.208], [4.112, 3.984, 8.277], [5.928, 7.349, 8.224], [10.37, 1.303, 5.877], [6.511, 5.701, 10.061], [10.392, 2.877, 11.773], [1.483, 3.366, 7.569], [7.602, 10.41, 11.404], [5.045, 9.587, 10.478], [7.948, 4.055, 11.481], [2.807, 6.145, 14.402], [8.346, 4.826, 5.098], [9.824, 2.084, 18.056], [3.349, 5.314, 22.092], [10.348, 0.063, 22.089], [7.681, 4.451, 18.217], [6.848, 7.841, 21.901], [3.251, 3.296, 19.107], [0.692, 2.41, 15.628], [9.59, 0.934, 16.081], [1.668, 6.101, 20.282], [0.295, 10.294, 17.371], [3.633, 5.951, 18.209], [10.349, 3.84, 23.477], [9.271, 4.35, 16.198], [8.597, 2.546, 23.849], [5.308, 10.331, 15.686], [1.598, 1.177, 22.371], [1.426, 0.992, 20.164], [5.098, 7.799, 23.857], [3.349, 3.839, 23.474], [8.367, 0.825, 20.01], [5.1, 1.176, 22.371], [6.145, 6.612, 14.959], [9.678, 8.914, 19.153], [1.224, 4.158, 17.506], [3.347, 2.588, 21.888], [10.192, 0.437, 19.262], [4.982, 6.731, 20.226], [1.602, 4.986, 23.908], [3.348, 0.061, 22.086], [8.598, 6.432, 22.388], [1.598, 2.546, 23.842], [5.458, 4.355, 19.7], [9.836, 7.872, 14.06], [8.599, 10.243, 23.905], [10.349, 5.316, 22.096], [6.666, 0.521, 18.917], [10.347, 9.096, 23.484], [10.154, 8.356, 17.063], [6.022, 3.961, 15.81], [5.098, 2.545, 23.843], [10.341, 2.591, 21.89], [6.805, 5.822, 19.554], [5.099, 4.985, 23.907], [7.506, 5.44, 16.28], [10.339, 7.843, 21.902], [8.596, 7.8, 23.863], [5.995, 9.145, 18.525], [6.847, 2.589, 21.889], [8.656, 6.308, 20.272], [8.598, 1.179, 22.374], [4.236, 8.092, 18.72], [5.101, 6.428, 22.385], [6.85, 3.838, 23.476], [8.461, 2.008, 14.818], [5.113, 1.016, 20.161], [1.356, 7.77, 18.15], [9.735, 4.141, 18.03], [3.348, 9.094, 23.48], [6.85, 5.314, 22.093], [1.6, 10.241, 23.902], [0.004, 7.165, 19.75], [5.097, 10.241, 23.903], [1.596, 7.8, 23.855], [8.6, 4.987, 23.909], [3.472, 5.052, 19.966], [3.251, 1.293, 19.406], [6.849, 9.094, 23.483], [0.757, 7.696, 15.548], [1.599, 6.429, 22.385], [6.849, 0.061, 22.089], [3.346, 7.839, 21.9], [3.364, 9.894, 18.662], [3.29, 10.186, 16.376], [6.401, 1.648, 15.597], [2.16, 1.493, 12.253], [6.011, 5.301, 12.661], [8.489, 7.425, 16.041], [4.156, 4.289, 14.169], [7.815, 0.349, 17.03], [8.053, 5.114, 14.236], [7.019, 8.452, 11.342], [4.939, 3.787, 17.678], [9.582, 9.632, 15.121], [2.198, 6.316, 16.599], [6.387, 6.583, 17.727], [6.336, 8.512, 16.291], [2.577, 1.596, 17.371], [9.937, 6.212, 18.058], [5.698, 1.835, 17.686], [4.022, 8.101, 16.744], [4.334, 2.168, 13.908], [9.932, 3.7, 14.145]]}, "structure_after_r2SCAN": {"cell_angstrom": [10.5, 10.5, 29.0], "elements": "O Si Si Si O O O Si O O O Si Si O Si O Si Si Si O Si O O Si O O O Si Si O O O O O Si O O Si O O Si O O O O Si O O Si O O O O Si O Si O O O Si Si O O Si O O O O O O O O O O O O O O O Hf O O O Hf O O O Hf O O Hf O Hf O O O O Hf O O O Hf O O Hf O O Hf Hf Hf O O O Hf O Hf O O O O O Hf Hf Hf Hf O O O Hf Hf O O Hf O O O Hf Hf Hf O Hf O O O Tm Tm O O O Tb O O Tm Tm O Tb O Tb O O O O O Tb", "tags": "00111100000110111001000110100110001110100111110011010100111110001101111012212111111212121221211121122221122121122121221212122111122212221121222111111111111111111111", "positions_angstrom": [[3.377, 3.662, 5.768], [4.443, 4.417, 6.752], [7.196, 6.61, 8.898], [3.15, 0.961, 13.385], [7.774, 7.402, 13.008], [1.67, 6.264, 11.785], [4.053, 10.207, 8.217], [3.452, 9.07, 7.214], [10.32, 10.194, 5.582], [0.429, 7.787, 6.865], [9.6, 4.135, 7.08], [4.094, 9.014, 11.805], [4.981, 0.258, 9.365], [0.727, 4.237, 5.124], [1.616, 2.758, 16.495], [4.273, 1.651, 9.709], [1.252, 7.754, 11.26], [1.226, 7.245, 8.213], [0.24, 4.218, 8.198], [-0.04, 5.773, 13.762], [5.361, 7.169, 6.696], [0.87, 9.965, 8.036], [9.397, 2.346, 5.091], [6.814, 6.212, 13.598], [0.74, 1.372, 9.864], [4.699, 8.564, 6.31], [8.285, 2.113, 9.934], [9.644, 3.925, 5.493], [10.428, 0.563, 8.712], [2.596, 8.659, 11.341], [9.126, 10.316, 9.267], [4.219, 6.012, 6.629], [7.773, 5.666, 7.724], [6.551, 6.678, 5.704], [1.354, 2.298, 11.083], [5.061, 3.716, 10.816], [9.974, 4.054, 9.598], [0.819, 9.331, 6.536], [2.925, 3.648, 15.988], [2.749, 7.837, 8.052], [1.814, 3.294, 5.971], [8.049, 7.655, 9.708], [4.074, 10.265, 12.801], [5.109, 7.879, 12.265], [2.216, 0.406, 14.541], [1.51, 5.546, 13.239], [6.019, 4.172, 6.359], [0.948, 5.666, 8.31], [7.859, 0.551, 9.949], [6.541, 0.444, 8.988], [9.992, 1.498, 7.458], [0.112, 8.283, 12.308], [1.41, 1.772, 5.56], [3.928, 3.218, 9.722], [2.364, 9.515, 6.086], [7.235, 5.285, 6.214], [2.403, 3.346, 10.33], [1.827, 3.97, 13.174], [0.763, 7.74, 9.715], [9.108, 3.247, 10.676], [6.36, 4.598, 11.184], [4.112, 3.984, 8.277], [5.928, 7.349, 8.224], [10.37, 1.303, 5.877], [6.515, 5.66, 10.032], [10.325, 2.828, 11.731], [1.483, 3.366, 7.569], [7.578, 10.454, 11.39], [4.978, 9.611, 10.513], [7.901, 4.016, 11.494], [2.596, 6.054, 14.361], [8.346, 4.826, 5.098], [9.432, 1.952, 17.929], [3.027, 5.207, 21.978], [10.026, -0.044, 21.974], [7.407, 4.386, 18.146], [6.526, 7.734, 21.787], [2.963, 3.153, 18.974], [0.372, 2.297, 15.494], [9.227, 0.814, 15.977], [1.365, 5.965, 20.175], [-0.001, 10.21, 17.252], [3.322, 5.78, 18.115], [10.027, 3.733, 23.363], [8.985, 4.247, 16.123], [8.275, 2.439, 23.735], [4.906, 10.225, 15.66], [1.276, 1.07, 22.257], [1.098, 0.893, 20.048], [4.775, 7.692, 23.743], [3.027, 3.732, 23.36], [8.046, 0.699, 19.9], [4.778, 1.069, 22.257], [5.923, 6.6, 14.883], [9.418, 8.81, 19.049], [0.92, 3.97, 17.391], [3.025, 2.48, 21.774], [9.872, 0.334, 19.156], [4.65, 6.604, 20.125], [1.28, 4.879, 23.794], [3.026, -0.046, 21.971], [8.276, 6.325, 22.274], [1.276, 2.439, 23.728], [5.152, 4.242, 19.606], [9.679, 7.808, 13.981], [8.277, 10.136, 23.791], [10.027, 5.209, 21.982], [6.333, 0.413, 18.817], [10.025, 8.989, 23.37], [9.902, 8.265, 16.992], [5.744, 3.934, 15.711], [4.776, 2.438, 23.729], [10.019, 2.484, 21.776], [6.491, 5.721, 19.485], [4.777, 4.878, 23.793], [7.247, 5.387, 16.227], [10.017, 7.736, 21.788], [8.274, 7.693, 23.749], [5.636, 9.042, 18.479], [6.525, 2.482, 21.775], [8.359, 6.208, 20.147], [8.276, 1.072, 22.26], [3.872, 7.945, 18.624], [4.778, 6.321, 22.271], [6.528, 3.731, 23.362], [8.112, 1.92, 14.736], [4.787, 0.908, 20.04], [1.116, 7.683, 18.092], [9.441, 4.005, 17.948], [3.026, 8.987, 23.366], [6.528, 5.207, 21.979], [1.278, 10.134, 23.788], [-0.292, 7.044, 19.658], [4.775, 10.134, 23.789], [1.274, 7.693, 23.741], [8.278, 4.88, 23.795], [3.154, 4.885, 19.878], [2.92, 1.152, 19.276], [6.526, 8.987, 23.369], [0.581, 7.697, 15.486], [1.276, 6.322, 22.271], [6.527, -0.046, 21.974], [3.024, 7.732, 21.786], [3.03, 9.764, 18.544], [2.853, 9.954, 16.266], [5.999, 1.542, 15.44], [2.181, 1.446, 12.138], [5.88, 5.283, 12.59], [8.28, 7.342, 15.99], [4.006, 4.264, 14.119], [7.486, 0.092, 16.894], [7.844, 5.116, 14.187], [6.948, 8.487, 11.295], [4.665, 3.701, 17.588], [9.332, 9.561, 14.95], [1.832, 6.108, 16.552], [6.103, 6.489, 17.656], [6.071, 8.485, 16.288], [2.253, 1.437, 17.249], [9.737, 6.082, 17.936], [5.465, 1.753, 17.559], [3.728, 7.94, 16.67], [4.267, 2.079, 13.887], [9.58, 3.613, 14.072]]}, "notes_on_the_results": {"known_limit": "Where our DFT code holds a lanthanide's 4f shell in the core, it uses pslibrary's PAW files with an added f projector. That projector was set by agreement with VASP, so a repeat in VASP isn't wholly independent. "}, "run_times": ["melt and quench of 2 cells with the learned potential PET-MAD, 64 runs (164 atoms): 1,967 to 5,433 s each on 4 vCPUs (AMD EPYC, Intel Xeon).", "r²SCAN relaxation in our DFT code, 128 runs (164 atoms): 155 to 978 s each on 16 vCPUs (AMD EPYC, Intel Xeon).", "HSE06 single point in our DFT code, 4 runs (164 atoms): 608 to 1,750 s each on 16 vCPUs (AMD EPYC, Intel Xeon)."]}